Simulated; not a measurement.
{"series": "AlN with 2 Sr on cation sites and 2 X on cation sites, in a cell of 48 formula units, stress-free", "what_changes": "the element X", "about": "These values are gathered from the members' own records, and the series may have further members that aren't given here. A pair of members is compared in the methods that have both. The methods disagree on it if two put it in opposite orders, each by more than any stated margin, and it's otherwise too close to tell if one is within that margin. Signs are counted likewise. A percentage is null where the mean size is within the margin. Agreement between methods doesn't show that they're right.", "quantities": [{"quantity": "the rock salt phase's energy over the wurtzite phase's, in meV per formula unit", "methods_and_checks": ["DFT, from structures that the learned potential PET-MAD proposed. Each semilocal functional has its own relaxations, and any other method is a single point on those of r²SCAN+rVV10. Rock salt's cations are always quasi-random. The nearest checks against measurements follow, for r²SCAN+rVV10. The dopant's share past which rock salt is lower than wurtzite, against where it first appears in films: 33% off on 4 values (mark 25%). This missed our marks. It's 49% against 35 to 40% in AlScN, 37% against 58% in ZnMgO, and 19% against 30% in AlCrN."], "members": [{"member": "Ti", "r²SCAN+rVV10": 357.6, "r²SCAN": 399.3, "PBEsol": 259.0, "LDA": 247.3, "HSE06": 351.4}, {"member": "Zr", "r²SCAN+rVV10": 364.9, "r²SCAN": 406.2, "PBEsol": 264.1, "LDA": 254.5, "HSE06": 355.9}, {"member": "Hf", "r²SCAN+rVV10": 360.2, "r²SCAN": 401.9, "PBEsol": 261.4, "LDA": 251.8, "HSE06": 352.6}, {"member": "Si", "r²SCAN+rVV10": 422.4, "r²SCAN": 463.3, "PBEsol": 316.4, "LDA": 307.2, "HSE06": 412.0}, {"member": "Ge", "r²SCAN+rVV10": 420.8, "r²SCAN": 462.3, "PBEsol": 318.7, "LDA": 310.2, "HSE06": 414.6}, {"member": "Sn", "r²SCAN+rVV10": 404.2, "r²SCAN": 445.9, "PBEsol": 307.4, "LDA": 299.2, "HSE06": 399.6}], "agreement": {"margin": 2.0, "all methods": {"on_each_member's_sign": {"agree": 6, "disagree": 0}, "on_each_pair's_order": {"agree": 13, "disagree": 0, "too_close_to_tell": 2}}, "r²SCAN against r²SCAN+rVV10": {"on_each_member's_sign": {"agree": 6, "disagree": 0}, "on_each_pair's_order": {"agree": 14, "disagree": 0, "too_close_to_tell": 1}, "mean_difference": 41.5, "mean_absolute_difference_as_percent_of_the_mean_size": 10.7, "mean_absolute_difference_in_changes_between_members_as_percent_of_their_mean_size": 1.0}, "PBEsol against r²SCAN+rVV10": {"on_each_member's_sign": {"agree": 6, "disagree": 0}, "on_each_pair's_order": {"agree": 14, "disagree": 0, "too_close_to_tell": 1}, "mean_difference": -101.0, "mean_absolute_difference_as_percent_of_the_mean_size": 25.9, "mean_absolute_difference_in_changes_between_members_as_percent_of_their_mean_size": 10.7}, "LDA against r²SCAN+rVV10": {"on_each_member's_sign": {"agree": 6, "disagree": 0}, "on_each_pair's_order": {"agree": 14, "disagree": 0, "too_close_to_tell": 1}, "mean_difference": -110.0, "mean_absolute_difference_as_percent_of_the_mean_size": 28.3, "mean_absolute_difference_in_changes_between_members_as_percent_of_their_mean_size": 10.6}, "HSE06 against r²SCAN+rVV10": {"on_each_member's_sign": {"agree": 6, "disagree": 0}, "on_each_pair's_order": {"agree": 13, "disagree": 0, "too_close_to_tell": 2}, "mean_difference": -7.33, "mean_absolute_difference_as_percent_of_the_mean_size": 1.9, "mean_absolute_difference_in_changes_between_members_as_percent_of_their_mean_size": 7.1}}}, {"quantity": "the wurtzite phase's gap, in eV", "methods_and_checks": ["DFT, from structures that the learned potential PET-MAD proposed. Each semilocal functional has its own relaxations, and any other method is a single point on those of r²SCAN+rVV10. The gap counts a defect's level. The nearest checks against measurements follow. The HSE06 gap, against AlScN, AlBN, AlYN and ZnMgO films: 12% off on 13 values (mark 10%); the changes are 39% off; 7 of 8 go the right way. This missed our marks."], "members": [{"member": "Ti", "r²SCAN+rVV10": 2.79, "r²SCAN": 2.79, "PBEsol": 2.43, "LDA": 2.42, "HSE06": 3.9}, {"member": "Zr", "r²SCAN+rVV10": 3.64, "r²SCAN": 3.65, "PBEsol": 3.07, "LDA": 3.15, "HSE06": 4.47}, {"member": "Hf", "r²SCAN+rVV10": 3.75, "r²SCAN": 3.76, "PBEsol": 3.09, "LDA": 3.31, "HSE06": 4.52}, {"member": "Si", "r²SCAN+rVV10": 3.88, "r²SCAN": 3.9, "PBEsol": 3.2, "LDA": 3.46, "HSE06": 4.68}, {"member": "Ge", "r²SCAN+rVV10": 3.64, "r²SCAN": 3.65, "PBEsol": 2.99, "LDA": 3.22, "HSE06": 4.48}, {"member": "Sn", "r²SCAN+rVV10": 3.28, "r²SCAN": 3.29, "PBEsol": 2.68, "LDA": 2.87, "HSE06": 4.13}], "agreement": {"margin": 0.03, "all methods": {"on_each_member's_sign": {"agree": 6, "disagree": 0}, "on_each_pair's_order": {"agree": 13, "disagree": 1, "too_close_to_tell": 1}}, "r²SCAN against r²SCAN+rVV10": {"on_each_member's_sign": {"agree": 6, "disagree": 0}, "on_each_pair's_order": {"agree": 14, "disagree": 0, "too_close_to_tell": 1}, "mean_difference": 0.01, "mean_absolute_difference_as_percent_of_the_mean_size": 0.3, "mean_absolute_difference_in_changes_between_members_as_percent_of_their_mean_size": 1.5}, "PBEsol against r²SCAN+rVV10": {"on_each_member's_sign": {"agree": 6, "disagree": 0}, "on_each_pair's_order": {"agree": 13, "disagree": 0, "too_close_to_tell": 2}, "mean_difference": -0.587, "mean_absolute_difference_as_percent_of_the_mean_size": 16.8, "mean_absolute_difference_in_changes_between_members_as_percent_of_their_mean_size": 28.0}, "LDA against r²SCAN+rVV10": {"on_each_member's_sign": {"agree": 6, "disagree": 0}, "on_each_pair's_order": {"agree": 14, "disagree": 0, "too_close_to_tell": 1}, "mean_difference": -0.425, "mean_absolute_difference_as_percent_of_the_mean_size": 12.2, "mean_absolute_difference_in_changes_between_members_as_percent_of_their_mean_size": 10.1}, "HSE06 against r²SCAN+rVV10": {"on_each_member's_sign": {"agree": 6, "disagree": 0}, "on_each_pair's_order": {"agree": 14, "disagree": 0, "too_close_to_tell": 1}, "mean_difference": 0.867, "mean_absolute_difference_as_percent_of_the_mean_size": 24.8, "mean_absolute_difference_in_changes_between_members_as_percent_of_their_mean_size": 27.1}}}, {"quantity": "the barrier to uniform reversal by the layered hexagonal structure, in meV per formula unit", "methods_and_checks": ["DFT, from structures that the learned potential PET-MAD proposed. Each semilocal functional has its own relaxations, and any other method is a single point on those of r²SCAN+rVV10. A barrier is its top over the starting state, so it leaves out the larger climb from any lower structure on the way. Barriers have no measured values. The nearest checks against measurements follow, for r²SCAN+rVV10. The steepest slope of a uniform reversal's energy against its polarisation, in stress-free cells, against alloy films' coercive fields: 4.0 times as large on 9 values (mark 50%). This missed our marks. In clamped AlScN it's 6 times. Films switch by nuclei and moving walls. That slope's relative changes, against those of coercive fields: the changes are 39% off; 12 of 14 go the right way. This met our marks."], "members": [{"member": "Ti", "r²SCAN+rVV10": 239.9, "r²SCAN": 248.9, "PBEsol": 201.0, "LDA": 200.1, "HSE06": 237.0}, {"member": "Zr", "r²SCAN+rVV10": 239.5, "r²SCAN": 248.4, "PBEsol": 199.6, "LDA": 199.3, "HSE06": 234.8}, {"member": "Hf", "r²SCAN+rVV10": 239.2, "r²SCAN": 248.2, "PBEsol": 200.1, "LDA": 199.9, "HSE06": 235.0}, {"member": "Si", "r²SCAN+rVV10": 287.6, "r²SCAN": 296.6, "PBEsol": 244.6, "LDA": 245.1, "HSE06": 283.1}, {"member": "Ge", "r²SCAN+rVV10": 283.1, "r²SCAN": 292.2, "PBEsol": 241.5, "LDA": 242.4, "HSE06": 279.7}, {"member": "Sn", "r²SCAN+rVV10": 270.1, "r²SCAN": 279.2, "PBEsol": 231.2, "LDA": 232.0, "HSE06": 267.2}], "agreement": {"margin": 2.0, "all methods": {"on_each_member's_sign": {"agree": 6, "disagree": 0}, "on_each_pair's_order": {"agree": 12, "disagree": 0, "too_close_to_tell": 3}}, "r²SCAN against r²SCAN+rVV10": {"on_each_member's_sign": {"agree": 6, "disagree": 0}, "on_each_pair's_order": {"agree": 12, "disagree": 0, "too_close_to_tell": 3}, "mean_difference": 9.02, "mean_absolute_difference_as_percent_of_the_mean_size": 3.5, "mean_absolute_difference_in_changes_between_members_as_percent_of_their_mean_size": 0.3}, "PBEsol against r²SCAN+rVV10": {"on_each_member's_sign": {"agree": 6, "disagree": 0}, "on_each_pair's_order": {"agree": 12, "disagree": 0, "too_close_to_tell": 3}, "mean_difference": -40.2, "mean_absolute_difference_as_percent_of_the_mean_size": 15.5, "mean_absolute_difference_in_changes_between_members_as_percent_of_their_mean_size": 7.3}, "LDA against r²SCAN+rVV10": {"on_each_member's_sign": {"agree": 6, "disagree": 0}, "on_each_pair's_order": {"agree": 12, "disagree": 0, "too_close_to_tell": 3}, "mean_difference": -40.1, "mean_absolute_difference_as_percent_of_the_mean_size": 15.4, "mean_absolute_difference_in_changes_between_members_as_percent_of_their_mean_size": 6.6}, "HSE06 against r²SCAN+rVV10": {"on_each_member's_sign": {"agree": 6, "disagree": 0}, "on_each_pair's_order": {"agree": 12, "disagree": 0, "too_close_to_tell": 3}, "mean_difference": -3.77, "mean_absolute_difference_as_percent_of_the_mean_size": 1.4, "mean_absolute_difference_in_changes_between_members_as_percent_of_their_mean_size": 3.6}}}, {"quantity": "the barrier on the lowest free path found, in meV per formula unit", "methods_and_checks": ["DFT, from structures that the learned potential PET-MAD proposed. Each semilocal functional has its own relaxations, and any other method is a single point on those of r²SCAN+rVV10. A barrier is its top over the starting state, so it leaves out the larger climb from any lower structure on the way. On a free path the rows of atoms needn't reverse in step, so its barrier depends on the cell's size. The main method is r²SCAN+rVV10. The other methods have only the saddle that is highest in the main one. Barriers have no measured values. The nearest checks against measurements follow, for r²SCAN+rVV10. The steepest slope of a uniform reversal's energy against its polarisation, in stress-free cells, against alloy films' coercive fields: 4.0 times as large on 9 values (mark 50%). This missed our marks. In clamped AlScN it's 6 times. Films switch by nuclei and moving walls. That slope's relative changes, against those of coercive fields: the changes are 39% off; 12 of 14 go the right way. This met our marks."], "members": [{"member": "Ti", "r²SCAN+rVV10": 81.1, "r²SCAN": 77.8, "PBEsol": 78.6, "LDA": 81.9, "HSE06": 77.7}, {"member": "Zr", "r²SCAN+rVV10": 77.3, "r²SCAN": 74.0, "PBEsol": 75.5, "LDA": 78.4, "HSE06": 74.3}, {"member": "Hf", "r²SCAN+rVV10": 77.6, "r²SCAN": 74.1, "PBEsol": 75.6, "LDA": 78.6, "HSE06": 74.0}, {"member": "Si", "r²SCAN+rVV10": 90.2, "r²SCAN": 86.0, "PBEsol": 88.4, "LDA": 92.2, "HSE06": 86.5}, {"member": "Ge", "r²SCAN+rVV10": 87.4, "r²SCAN": 83.5, "PBEsol": 84.8, "LDA": 88.6, "HSE06": 83.4}, {"member": "Sn", "r²SCAN+rVV10": 83.9, "r²SCAN": 80.5, "PBEsol": 81.5, "LDA": 85.0, "HSE06": 80.7}], "agreement": {"margin": 2.0, "all methods": {"on_each_member's_sign": {"agree": 6, "disagree": 0}, "on_each_pair's_order": {"agree": 14, "disagree": 0, "too_close_to_tell": 1}}, "r²SCAN against r²SCAN+rVV10": {"on_each_member's_sign": {"agree": 6, "disagree": 0}, "on_each_pair's_order": {"agree": 14, "disagree": 0, "too_close_to_tell": 1}, "mean_difference": -3.6, "mean_absolute_difference_as_percent_of_the_mean_size": 4.3, "mean_absolute_difference_in_changes_between_members_as_percent_of_their_mean_size": 6.6}, "PBEsol against r²SCAN+rVV10": {"on_each_member's_sign": {"agree": 6, "disagree": 0}, "on_each_pair's_order": {"agree": 14, "disagree": 0, "too_close_to_tell": 1}, "mean_difference": -2.18, "mean_absolute_difference_as_percent_of_the_mean_size": 2.6, "mean_absolute_difference_in_changes_between_members_as_percent_of_their_mean_size": 6.7}, "LDA against r²SCAN+rVV10": {"on_each_member's_sign": {"agree": 6, "disagree": 0}, "on_each_pair's_order": {"agree": 14, "disagree": 0, "too_close_to_tell": 1}, "mean_difference": 1.2, "mean_absolute_difference_as_percent_of_the_mean_size": 1.4, "mean_absolute_difference_in_changes_between_members_as_percent_of_their_mean_size": 6.8}, "HSE06 against r²SCAN+rVV10": {"on_each_member's_sign": {"agree": 6, "disagree": 0}, "on_each_pair's_order": {"agree": 14, "disagree": 0, "too_close_to_tell": 1}, "mean_difference": -3.48, "mean_absolute_difference_as_percent_of_the_mean_size": 4.2, "mean_absolute_difference_in_changes_between_members_as_percent_of_their_mean_size": 6.9}}}, {"quantity": "the polarisation that reverses by the layered hexagonal structure, in μC/cm²", "methods_and_checks": ["DFT, from structures that the learned potential PET-MAD proposed. Each semilocal functional has its own relaxations, and any other method is a single point on those of r²SCAN+rVV10. The nearest checks against measurements follow, for r²SCAN+rVV10. The polarisation, against the remanent one of AlScN, AlBN, AlYN, AlGdN, GaScN and ZnMgO films: 7% off on 15 values (mark 10%); the changes are 37% off; 6 of 6 go the right way. This met our marks."], "members": [{"member": "Ti", "r²SCAN+rVV10": 130.6, "r²SCAN": 130.3, "PBEsol": 129.5, "LDA": 131.5}, {"member": "Zr", "r²SCAN+rVV10": 128.0, "r²SCAN": 127.8, "PBEsol": 126.9, "LDA": 128.9}, {"member": "Hf", "r²SCAN+rVV10": 128.3, "r²SCAN": 128.1, "PBEsol": 127.3, "LDA": 129.3}, {"member": "Si", "r²SCAN+rVV10": 132.9, "r²SCAN": 132.7, "PBEsol": 131.9, "LDA": 134.0}, {"member": "Ge", "r²SCAN+rVV10": 132.2, "r²SCAN": 132.0, "PBEsol": 131.2, "LDA": 133.3}, {"member": "Sn", "r²SCAN+rVV10": 130.3, "r²SCAN": 130.0, "PBEsol": 129.3, "LDA": 131.4}], "agreement": {"margin": 0.3, "all methods": {"on_each_member's_sign": {"agree": 6, "disagree": 0}, "on_each_pair's_order": {"agree": 13, "disagree": 0, "too_close_to_tell": 2}}, "r²SCAN against r²SCAN+rVV10": {"on_each_member's_sign": {"agree": 6, "disagree": 0}, "on_each_pair's_order": {"agree": 13, "disagree": 0, "too_close_to_tell": 2}, "mean_difference": -0.233, "mean_absolute_difference_as_percent_of_the_mean_size": 0.2, "mean_absolute_difference_in_changes_between_members_as_percent_of_their_mean_size": 2.2}, "PBEsol against r²SCAN+rVV10": {"on_each_member's_sign": {"agree": 6, "disagree": 0}, "on_each_pair's_order": {"agree": 13, "disagree": 0, "too_close_to_tell": 2}, "mean_difference": -1.03, "mean_absolute_difference_as_percent_of_the_mean_size": 0.8, "mean_absolute_difference_in_changes_between_members_as_percent_of_their_mean_size": 2.2}, "LDA against r²SCAN+rVV10": {"on_each_member's_sign": {"agree": 6, "disagree": 0}, "on_each_pair's_order": {"agree": 13, "disagree": 0, "too_close_to_tell": 2}, "mean_difference": 1.02, "mean_absolute_difference_as_percent_of_the_mean_size": 0.8, "mean_absolute_difference_in_changes_between_members_as_percent_of_their_mean_size": 4.7}}}]}